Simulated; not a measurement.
{"formula": "Ni2NbGa", "space_group": "Fm-3m", "property": "shifts of the vibrations at Γ with pressure", "method": {"name": "harmonic modes at Γ, from force constants by perturbation theory in r²SCAN, in cells with 2% less and more volume, with the shape and atoms relaxed", "program": "The DFT code, with our own scripts for the modes and their slopes", "known_error": "In our only test on a metal, Sb, the slope was nearly twice the measured one, while in 14 insulators without moments, half of 62 measured slopes, all under 10 cm⁻¹ per GPa, were met within 0.4."}, "notes": ["A Grüneisen parameter is −d ln ν/d ln V, and a slope is that times the frequency over the bulk modulus, both at zero pressure and 0 K.", "In our tests, two codes' Grüneisen parameters differed by up to 0.15 for lines above 170 cm⁻¹, and mostly by up to 0.4 for those from 90 to 150, and none under 90 was compared. For a line near 90 cm⁻¹ that pressure softens fast, they were −5.9 and −4.4.", "In our tests on 20 non-magnetic metals in r²SCAN, 1.5 times the k-points along each axis changed the highest line's Grüneisen parameter by 3% or less in 18, and by 10 and 14% in the other two.", "The k-points can move a metal's low modes far: in our tests a denser mesh raised one by half in one metal, and made a large imaginary one real in another.", "The remaining notes are on the crystal's structure and ground state.", "A real form can lie above another if it is made at high pressure or temperature. DFT can also misrank two forms, as r²SCAN puts rutile above anatase, and hcp Co above bcc."], "caution": "Some of these results are doubtful; see the notes after them.", "structure": {"cell": {"a": 5.934}, "sites": [["Ni", "8c", 0.25, 0.25, 0.25], ["Nb", "4a", 0, 0, 0], ["Ga", "4b", 0.5, 0.5, 0.5]], "relaxed_in": "r²SCAN", "starting_structure": "a calculated one from the Materials Project"}, "values": {"highest_mode_slope_cm-1_per_GPa": 2.1, "highest_mode_gruneisen_parameter": 2.08, "least_gruneisen_parameter_of_modes_from_50_cm-1": 2.08, "modes": [{"frequency_cm-1": 129, "symmetry": "T2g", "allowed_in": "Raman", "gruneisen_parameter": 3.5, "slope_cm-1_per_GPa": 2.2, "kinetic_energy_and_motion": "Ni 100%"}, {"frequency_cm-1": 190, "symmetry": "T1u", "allowed_in": "infrared", "gruneisen_parameter": 2.51, "slope_cm-1_per_GPa": 2.4, "kinetic_energy_and_motion": "Ni 57%, Ga 27%, Nb 16%"}, {"frequency_cm-1": 204, "symmetry": "T1u", "allowed_in": "infrared", "gruneisen_parameter": 2.08, "slope_cm-1_per_GPa": 2.1, "kinetic_energy_and_motion": "Nb 51%, Ga 48%"}], "bulk_modulus_GPa": 202}, "ground_state": {"method": "r²SCAN", "program": "dft", "energy_above_hull_meV_per_atom": 40, "magnetic_order": "none"}, "notes_on_the_results": {"notes": ["If it's really a metal, free electrons largely hide the infrared lines.", "A separate calculation of its harmonic spectrum, by frozen waves, found no imaginary mode at its own wavevectors.", "The remaining notes are on the crystal's structure and ground state.", "The crystal lies 40 meV per atom above another structure of this formula, one from Alexandria in space group P6_3/mmc."]}, "run_times": {"this_property": ["r²SCAN relaxation in a fixed cell, 3 runs (4 atoms, 16×16×16 k-mesh, 1 step): 9 to 10 s each on 4 vCPUs (AMD EPYC), summing to 29 s.", "r²SCAN DFPT Γ-point phonons with their ground state, 3 runs (4 atoms, 16×16×16 k-mesh): 94 s to 2.1 min each on 16 vCPUs (AMD EPYC), summing to 5.6 min.", "Together these used 91 vCPU-minutes."]}}